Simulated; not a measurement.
{"material": "amorphous Ta₇₈Ti₁₇Si₅ oxide", "nominal_atomic_percent": {"O": 70.5, "Si": 1.47, "Ta": 23.01, "Ti": 5.01}, "how_its_cells_were_made": "The learned potential PET-MAD-S 1.6 cooled 6 melts of about 100 atoms (starting temperature 4000 to 4400 K) at 89 to 97 K/ps, with its pressure corrected to DFT's, to 45% of their starting temperature, and then to 300 K in a few ps. VASP, in r²SCAN+rVV10 without spin, then relaxed each glass's atoms and volume at 0 K. Springs kept the hot anions from pairing. So fast a quench leaves more disorder than a real glass has, and the composition may really crystallise or unmix.", "cell": "Number 3 of 6. One cell's values scatter about the glass's.", "atoms_in_the_cell": {"O": 72, "Si": 1, "Ta": 24, "Ti": 5}, "structure": {"method": "A learned potential's quench, last relaxed in r²SCAN+rVV10 by our DFT code.", "cubic_cell_side_angstrom": 11.074, "positions_angstrom": {"O": [[2.33, 5.04, 0.07], [4.91, 4.43, 4.27], [9.56, 2.11, 0.34], [1.35, 10.31, 4.08], [6.47, 9.38, 9.82], [0.47, 4.21, 6.01], [9.94, 4.97, 9.35], [8.29, 1.3, 6.75], [5.9, 5.58, 2.17], [10.57, 8.19, 5.24], [4.11, 7.06, 4.08], [4.07, 3.94, 1.76], [8.02, 3.24, 9.4], [3.42, 1.16, 3.56], [5.84, 2.06, 8.29], [4.18, 9.34, 5.71], [2.07, 11.04, 1.2], [0.64, 3.43, 10.56], [6.26, 4.99, 7.78], [10.76, 0.7, 2.51], [2.86, 1.78, 10.18], [5.58, 2.65, 10.87], [9.99, 8.04, 1.47], [7.38, 0.67, 0.32], [10.0, 5.93, 4.34], [4.14, 4.38, 9.13], [10.27, 10.47, 0.27], [4.42, 5.96, 6.36], [5.94, 3.03, 5.95], [1.77, 6.75, 5.29], [5.67, 8.6, 1.33], [1.75, 0.71, 6.65], [4.71, 6.87, 10.12], [4.3, 1.12, 6.28], [8.42, 0.84, 3.05], [3.19, 7.51, 7.78], [3.14, 3.12, 5.3], [3.55, 10.61, 8.63], [0.81, 1.86, 4.5], [1.83, 6.97, 9.58], [7.83, 3.84, 1.77], [8.46, 8.81, 3.6], [8.01, 9.67, 1.4], [6.33, 5.01, 10.8], [2.03, 5.22, 2.84], [1.84, 3.24, 7.99], [10.63, 8.01, 9.58], [4.69, 0.1, 0.31], [3.52, 9.0, 10.84], [6.15, 0.86, 4.79], [0.38, 6.9, 7.56], [1.39, 8.03, 1.02], [8.57, 10.38, 8.6], [9.35, 6.24, 6.7], [3.95, 6.74, 1.47], [8.25, 6.6, 2.96], [1.52, 2.55, 2.02], [7.61, 4.49, 4.57], [1.92, 9.1, 6.56], [5.82, 2.36, 2.77], [8.17, 8.76, 6.35], [5.79, 7.72, 7.76], [6.89, 6.71, 5.37], [9.69, 3.11, 3.93], [1.37, 9.76, 9.81], [10.47, 4.74, 1.83], [10.38, 1.73, 8.57], [8.18, 7.45, 8.84], [10.96, 9.82, 7.52], [10.15, 0.09, 5.57], [6.15, 10.46, 7.31], [7.71, 7.26, 0.72]], "Si": [[8.45, 8.08, 2.03]], "Ta": [[6.3, 10.12, 0.38], [6.41, 1.12, 6.68], [5.91, 3.64, 1.35], [1.28, 8.41, 8.42], [2.79, 7.32, 0.06], [9.02, 0.43, 1.26], [7.24, 8.91, 8.0], [9.87, 3.06, 9.86], [3.91, 5.51, 2.96], [2.5, 3.51, 9.69], [6.15, 3.6, 9.29], [3.42, 7.58, 5.77], [1.68, 0.75, 2.89], [9.72, 0.24, 7.56], [1.62, 2.61, 6.06], [3.01, 10.86, 10.6], [6.14, 4.98, 5.74], [0.1, 6.02, 5.81], [8.84, 4.64, 3.11], [4.86, 2.2, 4.38], [1.12, 4.24, 1.43], [5.92, 6.77, 0.65], [3.36, 10.72, 6.82], [8.6, 7.47, 4.9]], "Ti": [[4.72, 6.39, 8.29], [0.35, 9.72, 5.54], [9.71, 6.57, 8.55], [10.96, 8.8, 0.18], [9.87, 1.35, 4.03]]}}, "density": {"method": "The volume that VASP's r²SCAN+rVV10 gave after the learned potential's quench.", "known_error": "It was 4% from the measured density (root mean square) in 45 oxide glasses and dense films.", "g_per_cm3": 7.04}, "thermal_conductivity": {"method": "Calculated by the harmonic theory of Allen and Feldman, in r²SCAN+rVV10 without spin, by our plane-wave PAW DFT code. That relaxed the cell's atoms again at its volume, to 0.003 eV/Å, and found its force constants by perturbation theory, at 500 eV and Γ. They were interpolated to 4×4×4 wavevectors, with the long-ranged forces of the Born charges. A mode's diffusivity sums its couplings to the others by the heat flux, and we gave that sum's delta function a Gaussian's standard deviation of 1.1 meV, which is four spacings of the lower half of the modes. The modes have Bose–Einstein statistics, and the structure is frozen at every temperature. Anharmonicity, the long free paths of sound waves, any electrons' heat and a film's interfaces are left out.", "known_error": "It usually reads low, and it failed its check on films. For about 55 bulk oxide glasses at room temperature, it gave a median 0.8 of the measured value, and 0.65 to 1.1 for eight in ten. About a quarter of those were measured as diffusivities, which we multiplied by our own heat capacities. For 19 oxide and nitride films the median was 0.8 too, but that range was 0.5 to 1.6, and it predicted the changes between one laboratory's films no better than assuming none. In–Zn and In–Ga–Zn oxides read 0.45 to 0.75, and no oxide of Hf or Zr could be checked. Other temperatures are nearly unchecked, and the cold values can be much lower still, as Si₃N₄'s was at 100 K.", "at_300_k_w_per_m_k": 0.717, "along_x_y_and_z_at_300_k_w_per_m_k": [0.738, 0.684, 0.729], "by_temperature_w_per_m_k": {"100 K": 0.359, "150 K": 0.493, "200 K": 0.591, "250 K": 0.663, "300 K": 0.717, "400 K": 0.787, "500 K": 0.829, "600 K": 0.855}}, "dielectric_response": {"method": "Perturbation theory in r²SCAN+rVV10 by our DFT code, on a shifted 2×2×2 mesh, with the ions' part from the harmonic modes at Γ. One soft mode can dominate that part in a cell.", "known_error": "These weren't themselves checked against measurements. In 356 oxide cells both constants were a median 2% above those of a method in VASP, whose static constant erred by about 25% against measured oxides. That one was 1.6 to 1.8 times too high for five of nine films with much La or Zr, and only 0.4 to 0.6 of the four highest measured constants, those of Nb₂O₅, SrTa₂O₆, LaLuO₃ and a bismuth borate.", "electronic_dielectric_constant": 4.51, "static_dielectric_constant": 20.9, "mean_born_charges_e": {"O": -2.54, "Si": 4.46, "Ta": 6.43, "Ti": 4.84}}, "run_times": ["r²SCAN+rVV10 relaxation, perturbation theory with a field and Allen–Feldman sums in our DFT code (102 atoms): 571 s on 16 vCPUs (AMD EPYC)."]}